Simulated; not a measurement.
{"formula": "InTaO4", "space_group": "P2/c", "property": "relaxed structure and formation energy", "method": {"name": "r²SCAN", "program": "dft", "known_error": "On oxides and halides in our tests, it missed measured formation enthalpies by 0.07 eV per atom and volumes by 1% on average. Its competing phases and elements may have used one too. Put on one zero, their energies agreed within 0.13 meV per atom in nine of ten, but about one magnetic run in fifty ended in another state."}, "notes": ["A learned potential took the relaxation's first steps, and DFT finished it. No distortion of lower symmetry was looked for, except any that an order of spins or orbitals brings, so the crystal may be unstable against one.", "The values with spin–orbit coupling rest on a further run, with no atom moved. All the others leave it out.", "The hull is built from a list of measured and predicted phases of these elements, in the same method. Most of those were relaxed by a learned potential and then loosely by DFT, which in a few left the potential's cell as it was.", "In our tests the cohesive energies of 22 transition metals missed by 0.4 eV per atom on average, and a compound carries its elements' errors in proportion.", "A label such as O1 counts that element's sites, in the structure's order.", "The formation energy is relative to tetragonal In, bcc Ta and O₂ molecules.", "In a wide-gap oxide of Ti, V, Nb, Ta, Mo or W, the gap in r²SCAN is typically 0 to 15% below the measured edge of absorption, by our tests."], "values": {"formation_energy_eV_per_atom": -2.632, "energy_above_hull_meV_per_atom": 0, "cohesive_energy_eV_per_atom": 6.25, "band_gap_eV": 4.26, "gap_is_direct": false, "least_direct_gap_eV": 4.45, "density_g_per_cm3": 8.23, "volume_Å3_per_atom": 12.09, "magnetic_order": "none", "formation_energy_with_spin_orbit_eV_per_atom": -2.628, "band_gap_with_spin_orbit_eV": 4.25, "least_direct_gap_with_spin_orbit_eV": 4.44, "dimensions_of_bonding": 3, "is_polar": false, "nearest_neighbours_Å": {"Ta–O": 1.89, "In–O": 2.13}, "neighbours": {"In": "6 O (2 at 2.13, 2 at 2.15 and 2 at 2.23 Å) [InO₆ octahedron, angles 79 to 106°]", "Ta": "6 O (2 at 1.89, 2 at 1.99 and 2 at 2.13 Å) [TaO₆ octahedron, uneven bonds, angles 75 to 101°]", "O1": "1 Ta at 1.89 Å and 2 In at 2.15 and 2.23 Å", "O2": "2 Ta at 1.99 and 2.13 Å and 1 In at 2.13 Å"}, "shortest_distances_of_other_pairs_Å": {"Ta–Ta": 3.27, "In–In": 3.3, "In–Ta": 3.61}, "lowest_mixture_of_other_formulas": [{"formula": "Ta2O5", "space_group": "C2/c", "share_of_atoms": 0.583, "formation_energy_eV_per_atom": -3.09, "structure_is_by_analogy": true}, {"formula": "In2O3", "space_group": "Ia-3", "share_of_atoms": 0.417, "formation_energy_eV_per_atom": -1.851, "structure_is_from": "the Materials Project"}], "energy_above_that_mixture_meV_per_atom": -58}, "measured": ["Measured at an unlisted temperature: a = 4.830 Å, b = 5.775 Å, c = 5.157 Å and β = 91.43° (Malingowski et al., Inorganic Chemistry, 2012; COD 4329321). The relaxed volume is 0.9% larger. In the measured cell, the relaxed fractional coordinates put every atom within 0.01 Å of its measured place.", "The measured bulk modulus is 179 GPa, at room temperature, by x-ray diffraction under pressure, on a powder (Errandonea et al., arXiv:1610.06739, 2016).", "The measured pressure of the first change of structure is 13.1 GPa, at room temperature, by x-ray diffraction, on a powder, to another monoclinic phase of space group P2/c (Errandonea et al., arXiv:1610.06739, 2016).", "The measured highest Raman-active phonon that isn't an LO mode is 829 cm⁻¹, at room temperature, by Raman scattering, on a polycrystal (Errandonea et al., arXiv:1610.06739, 2016).", "Measured: volume 11.98 Å³/atom (diffraction)."], "structure": {"cell": {"a": 4.842, "b": 5.799, "c": 5.168, "beta": 91.31}, "sites": [["In", "2e", 0, 0.1771, 0.25], ["Ta", "2f", 0.5, 0.6732, 0.25], ["O", "4g", 0.2404, 0.1202, 0.5993], ["O", "4g", 0.2856, 0.397, 0.0633]], "relaxed_in": "r²SCAN", "before_relaxation": {"source": "a measured one from the Crystallography Open Database", "space_group": "P2/c", "cell": {"a": 4.83, "b": 5.775, "c": 5.157, "beta": 91.43}, "sites": [["In", "2e", 0, 0.1784, 0.25], ["Ta", "2f", 0.5, 0.674, 0.25], ["O", "4g", 0.2398, 0.1191, 0.5986], ["O", "4g", 0.2848, 0.397, 0.0632]]}}, "notes_on_the_results": {"notes": ["Through its 6 O, In shares edges with 2 In, and corners with 8 Ta. Through its 6 O, Ta shares edges with 2 Ta, and corners with 8 In.", "Learned potentials relaxed some other structures of this formula and put them higher, and DFT didn't calculate them. The nearest are in space groups Pbcn and Cmcm, and are estimated to lie about 95 and 180 meV per atom higher.", "The relaxed crystal is itself among the listed phases, one from the Materials Project, and the Materials Project or the COD lists a sample in its space group.", "No moments survive from a start with parallel spins.", "The band gap is indirect, from a point near k = (0.33, 0, −0.26) to a point near k = (0.13, 0, 0.45). The least direct gap lies at a point near k = (0.09, 0, 0.4). Here k is in the reciprocal axes of the conventional cell."]}, "run_times": {"relaxation_and_ground_state": ["r²SCAN single point, 3 runs (12 atoms): from 5 s (48 k-points) to 14 s (72 k-points, spin-polarised) on 4 vCPUs (Intel Xeon), summing to 30 s.", "r²SCAN relaxation (12 atoms, 72 k-points, 6 steps): 8 s on 4 vCPUs (Intel Xeon).", "r²SCAN single point with band energies (12 atoms, 72 k-points, bands at 149 k-points): 15 s on 16 vCPUs (Intel Xeon).", "r²SCAN single point with band energies, 2 runs (12 atoms, 72 k-points): 6 s (bands at 20 k-points) and 7 s (bands at 21 k-points) on 4 vCPUs (Intel Xeon).", "r²SCAN+SOC single point with band energies (12 atoms, 48 k-points, bands at 16 k-points): 6 s on 16 vCPUs (AMD EPYC).", "Together these used 9.0 vCPU-minutes."]}}